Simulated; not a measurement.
{"formula": "W4Rh5Zn", "space_group": "P4/mmm", "property": "plasma frequency and Fermi velocity", "method": {"name": "r²SCAN", "program": "The DFT code and BoltzTraP2 26.3.1", "known_error": "In our tests on 28 metals, its plasma frequencies missed the measured ones by 13% in the median and were mostly too high, most of all in the magnets Fe and FeSn, at 1.7 and 2.6 times the measured."}, "notes": ["BoltzTraP2 interpolated the bands from 380 irreducible k-points. The sums over the Fermi surface are at 300 K, without spin–orbit coupling. The plasma frequency is Drude's, unscreened. All electrons are taken to have one mean free path λ, which isn't calculated. Correlations that make electrons heavier are left out."], "values": {"plasma_frequency_eV": 6.28, "rms_fermi_velocity_1e5_m_per_s": 6.89, "resistivity_times_mean_free_path_1e-16_ohm_m2": 8.9, "lowest_plasma_frequency_eV": 4.93, "highest_plasma_frequency_eV": 6.85, "resistivity_times_mean_free_path_along_best_axis_1e-16_ohm_m2": 7.42, "resistivity_times_mean_free_path_along_worst_axis_1e-16_ohm_m2": 14.8}, "structure": {"cell": {"a": 2.761, "c": 18.854}, "sites": [["W", "2g", 0, 0, 0.103], ["W", "2g", 0, 0, 0.3089], ["Rh", "1c", 0.5, 0.5, 0], ["Rh", "2h", 0.5, 0.5, 0.2052], ["Rh", "2h", 0.5, 0.5, 0.4061], ["Zn", "1b", 0, 0, 0.5]], "relaxed_in": "r²SCAN", "starting_structure": "a calculated one from the Alexandria database"}, "ground_state": {"method": "r²SCAN", "program": "dft", "energy_above_hull_meV_per_atom": 30, "magnetic_order": "none"}, "notes_on_the_results": {"notes": ["The plasma frequency is 6.85 eV in the ab plane and 4.93 along c, with a root mean square of 6.28. On their own k-mesh, these sums have 0.46 states per eV and atom at the Fermi level.", "The resistivity times λ is 7.42 × 10⁻¹⁶ Ω m² in the ab plane and 14.8 along c, with a harmonic mean of 8.90."]}, "run_times": {"this_property": ["r²SCAN single point with band energies (10 atoms, 392 k-points, bands at 77 k-points): 18 s on 4 vCPUs (AMD EPYC).", "r²SCAN single point with band energies, 4 runs (10 atoms, 392 k-points): from 11 s (bands at 165 k-points) to 17 s (bands at 320 k-points) on 16 vCPUs (AMD EPYC), summing to 60 s.", "BoltzTraP2, band interpolation and Boltzmann transport, 3 runs (10 atoms, 14 bands): from 15 s (77 irreducible k-points) to 23 s (380 irreducible k-points) on 4 vCPUs (AMD EPYC), summing to 54 s.", "Together these used 21 vCPU-minutes."]}}